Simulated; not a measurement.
{"material": "amorphous Ta₀.₈Hf₀.₂O₂.₄ on monolayer WSe₂", "family": "amorphous insulators on monolayer channels", "design": {"channel": "WSe2", "host": "Ta", "guest": "Hf", "share": 0.2, "nitrogen": 0}, "what": "one periodic stack of amorphous Ta₀.₈Hf₀.₂O₂.₄ and monolayer WSe₂, with two interfaces", "formula": "Hf7Ta28W12H8O88Se24", "method": "A stack is periodic, with one perfect trigonal prismatic sheet of 12 formula units between the two faces of a film of the insulator. The film was melted and quenched alone by the learned potential PET-MAD, with every mass set to 25 u, and four hydrogens on each face, which extra anions balance (two H₂O in an oxide). Restraints kept it within 21 Å, the anions apart, and each hydrogen on an anion near its face. That potential, with D3's dispersion, laid the sheet on the film and set the stack's height. Then r²SCAN+rVV10 relaxed its atoms for up to about eight steps at Γ, and r²SCAN at one other k-point lined up the sheet and the film's middle by the potentials at their atoms. The insulator's edges are medians over 6 cells of the glass alone, which PET-MAD quenched and r²SCAN relaxed. They are from PBE0 with 1/ε∞ of exact exchange, in one snapshot of PET-MAD's zero-point and 300 K vibrations. The sheet is cut from the 2H crystal, as r²SCAN+rVV10 relaxes that. Its edges are the free sheet's in HSE06, each moved as spin–orbit coupling moves r²SCAN's. The code is our DFT code, but for the crystal, the spin–orbit shifts and the glass's ε∞, which are VASP's.", "check_against_measurements": {"summary": "This method failed its check, against 20 barriers for holes by photoemission on MoS₂ and WS₂ of one or more layers. A change of insulator was 1.31 eV off (root mean square), where 0.5 was allowed and predicting no change gives 1.28. The values were 1.0 eV off, and the worst, one each of TiO₂ and ZnO, 2.5 eV. Three changes of channel on silica were 0.95 eV off, against 0.57. Six conduction edges by internal photoemission were from 0.4 eV too low to 1.4 eV too high. These figures are from before hydrogen was tethered to the anions in the melt. The channel's gap, which the barrier for electrons subtracts, is unchecked, as are the density, the permittivity and the bonds.", "properties": {}}, "caveats": ["The barriers rest on the dipoles of the film's faces, which the potential and the assumed amount of hydrogen set, and the standard errors leave that out. The potential feels no long-range field, and nothing keeps a film unpolarised. So a stack's barriers are for the film's middle, between faces whose own can differ by 2 eV. An insulator that is grown on a sheet may meet it quite differently, and its screening of the sheet's gap isn't included.", "A stack has a gap if r²SCAN gives it over 0.3 eV at its one k-point. The others are averaged in, and the mean is unsound if they are the majority.", "By our own rule, a cell is partly crystallised if its cations' strongest Bragg peak is over half a perfect crystal's. Glassy ones have 0.15 to 0.4 of it, and some lie between.", "The hybrid's gaps of these glasses can miss those of real films by about 2 eV either way. Silica's is 9.9 eV against a measured 8.9 (Afanas'ev and Stesmans, 2000).", "The quick quench leaves defects in some films, such as molecules of water, or silicon with under four anions."], "this_stack": {"electron_barrier_ev": 0.778, "hole_barrier_ev": 3.214, "r2scan_gap_at_one_k_point_ev": 1.937}, "mean_of_all_stacks": {"electron_barrier_ev": 0.631, "hole_barrier_ev": 3.361, "percent_with_a_gap": 100.0}, "partly_crystallised": false, "strongest_bragg_peak_of_the_cations": 0.288, "closest_pair_across_without_hydrogen": {"atoms": "Se–O", "angstrom": 3.1}, "hydrogens_on_no_anion": 0, "quench_ps": 14.1, "structure_from_learned_potential": {"lattice_angstrom": [[11.424, 0.0, 0.0], [-5.712, 9.894, 0.0], [0.0, 0.0, 26.98]], "sites_fractional": [["W", 0.1578, 0.6616, 0.0573], ["Se", 0.8258, 0.3298, 0.9957], ["Se", 0.8254, 0.3285, 0.1194], ["W", 0.325, 0.9963, 0.0578], ["Se", 0.9908, 0.6622, 0.9961], ["Se", 0.992, 0.6623, 0.1193], ["W", 0.1586, 0.1628, 0.0578], ["Se", 0.8241, 0.828, 0.9965], ["Se", 0.8243, 0.8293, 0.1193], ["W", 0.3247, 0.4954, 0.0572], ["Se", 0.9926, 0.1625, 0.9957], ["Se", 0.9917, 0.1627, 0.1193], ["W", 0.4922, 0.8293, 0.057], ["Se", 0.1585, 0.4956, 0.9954], ["Se", 0.1588, 0.4959, 0.119], ["W", 0.4918, 0.3294, 0.0583], ["Se", 0.158, 0.9956, 0.9964], ["Se", 0.1583, 0.9958, 0.1194], ["W", 0.6578, 0.6615, 0.058], ["Se", 0.3257, 0.3286, 0.9959], ["Se", 0.325, 0.3299, 0.1195], ["W", 0.8256, 0.9965, 0.0574], ["Se", 0.4926, 0.6622, 0.9957], ["Se", 0.491, 0.6629, 0.1186], ["W", 0.6595, 0.1632, 0.0573], ["Se", 0.3251, 0.8298, 0.9958], ["Se", 0.3254, 0.8287, 0.1186], ["W", 0.8249, 0.4951, 0.0579], ["Se", 0.4918, 0.1637, 0.9966], ["Se", 0.4925, 0.162, 0.1194], ["W", 0.9913, 0.8289, 0.0579], ["Se", 0.6583, 0.4949, 0.9966], ["Se", 0.6586, 0.4961, 0.1199], ["W", 0.9923, 0.3293, 0.0574], ["Se", 0.6591, 0.9964, 0.9954], ["Se", 0.6588, 0.9963, 0.1182], ["Ta", 0.6655, 0.0506, 0.6391], ["O", 0.8253, 0.1482, 0.5975], ["O", 0.6786, 0.7909, 0.7222], ["Ta", 0.672, 0.24, 0.7282], ["Ta", 0.0813, 0.8875, 0.8445], ["O", 0.4607, 0.2136, 0.3074], ["Ta", 0.6147, 0.4881, 0.8295], ["Ta", 0.9374, 0.0399, 0.6004], ["O", 0.4191, 0.8201, 0.3006], ["O", 0.3156, 0.6568, 0.382], ["Ta", 0.9821, 0.0362, 0.4911], ["O", 0.5346, 0.5614, 0.6913], ["Ta", 0.3921, 0.8822, 0.7381], ["O", 0.1617, 0.5603, 0.4613], ["O", 0.7409, 0.4292, 0.4518], ["O", 0.8535, 0.9266, 0.541], ["Ta", 0.3581, 0.6839, 0.4547], ["O", 0.0486, 0.988, 0.7987], ["O", 0.0594, 0.7247, 0.821], ["O", 0.8882, 0.4391, 0.6242], ["O", 0.1382, 0.8378, 0.5716], ["O", 0.6215, 0.1276, 0.4772], ["O", 0.5038, 0.3205, 0.8603], ["O", 0.1229, 0.9937, 0.4958], ["O", 0.5433, 0.8291, 0.4936], ["O", 0.6852, 0.6237, 0.8856], ["O", 0.7952, 0.5177, 0.8309], ["O", 0.8328, 0.3633, 0.7653], ["O", 0.2704, 0.6632, 0.6033], ["O", 0.0664, 0.6934, 0.6554], ["O", 0.673, 0.0963, 0.3815], ["O", 0.3159, 0.5153, 0.7597], ["O", 0.4926, 0.2021, 0.7091], ["O", 0.078, 0.2133, 0.4551], ["O", 0.0714, 0.3886, 0.5801], ["Hf", 0.1614, 0.9147, 0.6436], ["O", 0.7242, 0.8889, 0.2991], ["O", 0.9466, 0.8308, 0.8929], ["O", 0.5248, 0.9204, 0.6025], ["O", 0.597, 0.1686, 0.6152], ["O", 0.571, 0.2722, 0.3927], ["O", 0.0683, 0.4831, 0.8122], ["O", 0.639, 0.1077, 0.2729], ["O", 0.7429, 0.3625, 0.3253], ["O", 0.7466, 0.9235, 0.6405], ["O", 0.1002, 0.4701, 0.6811], ["O", 0.9205, 0.613, 0.7324], ["O", 0.5779, 0.0269, 0.7076], ["Hf", 0.1521, 0.5583, 0.5413], ["O", 0.4222, 0.0297, 0.3563], ["O", 0.9957, 0.9317, 0.6294], ["O", 0.3857, 0.167, 0.4479], ["O", 0.5323, 0.8667, 0.2132], ["O", 0.4412, 0.5819, 0.4342], ["O", 0.5486, 0.6087, 0.8078], ["O", 0.7862, 0.6567, 0.6389], ["O", 0.3408, 0.5839, 0.5204], ["Ta", 0.1793, 0.1332, 0.7511], ["Ta", 0.6175, 0.175, 0.3325], ["O", 0.1616, 0.7909, 0.3524], ["Ta", 0.0339, 0.2851, 0.4014], ["O", 0.2396, 0.3769, 0.8569], ["Ta", 0.3581, 0.161, 0.3782], ["Ta", 0.6421, 0.9777, 0.4431], ["Ta", 0.2182, 0.9003, 0.5128], ["O", 0.2216, 0.7116, 0.7426], ["O", 0.1011, 0.7765, 0.4529], ["O", 0.4948, 0.351, 0.6257], ["Ta", 0.0344, 0.8339, 0.3898], ["O", 0.5945, 0.1843, 0.7949], ["Ta", 0.4648, 0.1942, 0.5868], ["O", 0.3547, 0.9764, 0.7845], ["O", 0.4106, 0.7162, 0.6922], ["O", 0.9051, 0.629, 0.3948], ["O", 0.7976, 0.2198, 0.6836], ["Ta", 0.2209, 0.6596, 0.6734], ["O", 0.622, 0.6672, 0.2242], ["Ta", 0.5062, 0.6786, 0.7509], ["Ta", 0.5759, 0.2573, 0.4688], ["O", 0.348, 0.3149, 0.3664], ["Hf", 0.5567, 0.7612, 0.2684], ["Ta", 0.87, 0.56, 0.6631], ["O", 0.9409, 0.1361, 0.3595], ["O", 0.9201, 0.8279, 0.339], ["O", 0.0843, 0.2365, 0.7662], ["O", 0.5842, 0.5275, 0.368], ["O", 0.9817, 0.5529, 0.5227], ["O", 0.3044, 0.2847, 0.7086], ["O", 0.4841, 0.8149, 0.7809], ["O", 0.1792, 0.0213, 0.3782], ["Ta", 0.9727, 0.3185, 0.6376], ["Ta", 0.3399, 0.828, 0.3575], ["O", 0.1932, 0.404, 0.3711], ["Ta", 0.9401, 0.5416, 0.7911], ["O", 0.6606, 0.8588, 0.3997], ["O", 0.4256, 0.8724, 0.4254], ["O", 0.9404, 0.9148, 0.4275], ["Hf", 0.4563, 0.7546, 0.5617], ["Hf", 0.7177, 0.4736, 0.3782], ["O", 0.313, 0.1826, 0.7974], ["O", 0.3835, 0.0515, 0.5338], ["O", 0.2504, 0.0035, 0.8699], ["Ta", 0.3979, 0.5062, 0.369], ["O", 0.2983, 0.0925, 0.6182], ["O", 0.5597, 0.6863, 0.5998], ["Ta", 0.4373, 0.1314, 0.8326], ["O", 0.5725, 0.4226, 0.7647], ["O", 0.0609, 0.1469, 0.5513], ["O", 0.4995, 0.0658, 0.885], ["O", 0.0223, 0.1877, 0.6523], ["O", 0.295, 0.7747, 0.5138], ["Hf", 0.9761, 0.5528, 0.4514], ["O", 0.7078, 0.4082, 0.6913], ["O", 0.1582, 0.9963, 0.7106], ["O", 0.8183, 0.0515, 0.4644], ["O", 0.9409, 0.3772, 0.4163], ["Ta", 0.6703, 0.7259, 0.6542], ["Ta", 0.1718, 0.4039, 0.7971], ["O", 0.5477, 0.3157, 0.5302], ["Hf", 0.8298, 0.9339, 0.3602], ["Ta", 0.4886, 0.3648, 0.6956], ["O", 0.3124, 0.8774, 0.6726], ["O", 0.4347, 0.5895, 0.3082], ["H", 0.4533, 0.8749, 0.2177], ["H", 0.7074, 0.6704, 0.2257], ["H", 0.62, 0.0318, 0.2512], ["H", 0.4863, 0.3029, 0.2957], ["H", 0.6377, 0.6725, 0.8907], ["H", 0.8525, 0.7527, 0.8915], ["H", 0.4388, 0.008, 0.9103], ["H", 0.2924, 0.3328, 0.8613]]}, "structure_after_r2scan": {"lattice_angstrom": [[11.424, 0.0, 0.0], [-5.712, 9.894, 0.0], [0.0, 0.0, 26.98]], "sites_fractional": [["W", 0.14, 0.6814, 0.0535], ["Se", 0.8069, 0.3487, 0.9912], ["Se", 0.8067, 0.3475, 0.1153], ["W", 0.3066, 0.0153, 0.0537], ["Se", 0.973, 0.6811, 0.9917], ["Se", 0.9734, 0.6815, 0.1154], ["W", 0.1399, 0.1816, 0.0536], ["Se", 0.8055, 0.8474, 0.992], ["Se", 0.8067, 0.8485, 0.1156], ["W", 0.3069, 0.5154, 0.0534], ["Se", 0.9737, 0.1813, 0.9914], ["Se", 0.9731, 0.1817, 0.1153], ["W", 0.4742, 0.8485, 0.0532], ["Se", 0.1402, 0.5151, 0.9914], ["Se", 0.1399, 0.5148, 0.1153], ["W", 0.4727, 0.348, 0.0543], ["Se", 0.1396, 0.0148, 0.9918], ["Se", 0.1395, 0.0148, 0.1155], ["W", 0.6396, 0.681, 0.0539], ["Se", 0.3071, 0.3482, 0.9918], ["Se", 0.3059, 0.3487, 0.1157], ["W", 0.8067, 0.0151, 0.0534], ["Se", 0.4741, 0.6815, 0.9914], ["Se", 0.4732, 0.682, 0.1156], ["W", 0.64, 0.1821, 0.053], ["Se", 0.3068, 0.8488, 0.9916], ["Se", 0.3073, 0.8482, 0.1153], ["W", 0.8069, 0.5145, 0.0537], ["Se", 0.4724, 0.1828, 0.9919], ["Se", 0.4737, 0.1811, 0.1157], ["W", 0.973, 0.848, 0.0535], ["Se", 0.639, 0.5133, 0.9925], ["Se", 0.6409, 0.5147, 0.1158], ["W", 0.9734, 0.3482, 0.0532], ["Se", 0.6407, 0.0153, 0.9912], ["Se", 0.6406, 0.0164, 0.1147], ["Ta", 0.6716, 0.0492, 0.6401], ["O", 0.8341, 0.1488, 0.5996], ["O", 0.6862, 0.7919, 0.7235], ["Ta", 0.6806, 0.2419, 0.7294], ["Ta", 0.0852, 0.8927, 0.8451], ["O", 0.4635, 0.2044, 0.31], ["Ta", 0.6234, 0.4898, 0.8306], ["Ta", 0.9441, 0.039, 0.6015], ["O", 0.4096, 0.7945, 0.2998], ["O", 0.3054, 0.642, 0.3855], ["Ta", 0.9855, 0.0272, 0.4917], ["O", 0.5414, 0.5632, 0.6925], ["Ta", 0.3988, 0.8846, 0.7393], ["O", 0.1629, 0.5496, 0.4653], ["O", 0.7441, 0.4055, 0.4546], ["O", 0.8566, 0.9241, 0.5428], ["Ta", 0.3588, 0.675, 0.4562], ["O", 0.0556, 0.9906, 0.7972], ["O", 0.0627, 0.7306, 0.8206], ["O", 0.8959, 0.4362, 0.6264], ["O", 0.1532, 0.8377, 0.5715], ["O", 0.6313, 0.1124, 0.481], ["O", 0.5087, 0.3218, 0.8606], ["O", 0.1307, 0.9898, 0.4986], ["O", 0.5483, 0.8189, 0.4939], ["O", 0.6884, 0.6273, 0.8852], ["O", 0.8035, 0.5201, 0.8323], ["O", 0.8394, 0.3665, 0.7664], ["O", 0.2794, 0.6646, 0.6048], ["O", 0.074, 0.6932, 0.6552], ["O", 0.6722, 0.0799, 0.3824], ["O", 0.3242, 0.5174, 0.7615], ["O", 0.5003, 0.2034, 0.7097], ["O", 0.086, 0.2023, 0.4558], ["O", 0.0808, 0.3868, 0.5832], ["Hf", 0.1707, 0.9161, 0.643], ["O", 0.7262, 0.8702, 0.3008], ["O", 0.9487, 0.84, 0.8919], ["O", 0.5362, 0.9213, 0.6013], ["O", 0.6057, 0.1697, 0.6174], ["O", 0.5686, 0.255, 0.3966], ["O", 0.0751, 0.4862, 0.8136], ["O", 0.6368, 0.0938, 0.2741], ["O", 0.7435, 0.3474, 0.3286], ["O", 0.7541, 0.9236, 0.6425], ["O", 0.1076, 0.4705, 0.6835], ["O", 0.9291, 0.6131, 0.7326], ["O", 0.5832, 0.0253, 0.7077], ["Hf", 0.1575, 0.5564, 0.5443], ["O", 0.4221, 0.0131, 0.354], ["O", 0.0023, 0.9288, 0.6295], ["O", 0.3824, 0.1186, 0.4491], ["O", 0.5716, 0.8913, 0.2202], ["O", 0.4425, 0.5725, 0.437], ["O", 0.5583, 0.6113, 0.8075], ["O", 0.7947, 0.6573, 0.6404], ["O", 0.3443, 0.5791, 0.5232], ["Ta", 0.184, 0.1349, 0.7502], ["Ta", 0.6169, 0.1593, 0.3325], ["O", 0.16, 0.7756, 0.3535], ["Ta", 0.0374, 0.2696, 0.402], ["O", 0.246, 0.3821, 0.8593], ["Ta", 0.3585, 0.1401, 0.3797], ["Ta", 0.6472, 0.9649, 0.4428], ["Ta", 0.2327, 0.9028, 0.5124], ["O", 0.2276, 0.7131, 0.7435], ["O", 0.1067, 0.7692, 0.4553], ["O", 0.5085, 0.3555, 0.6269], ["Ta", 0.0366, 0.818, 0.3932], ["O", 0.5989, 0.1839, 0.7952], ["Ta", 0.4745, 0.1972, 0.5883], ["O", 0.3588, 0.9783, 0.7846], ["O", 0.4174, 0.7168, 0.6929], ["O", 0.9063, 0.6134, 0.3993], ["O", 0.806, 0.2178, 0.6861], ["Ta", 0.2289, 0.661, 0.6746], ["O", 0.5914, 0.6341, 0.2271], ["Ta", 0.5132, 0.6805, 0.752], ["Ta", 0.5741, 0.2322, 0.471], ["O", 0.351, 0.2972, 0.3742], ["Hf", 0.5574, 0.7499, 0.2701], ["Ta", 0.8787, 0.5602, 0.664], ["O", 0.9458, 0.1218, 0.3595], ["O", 0.9206, 0.8097, 0.3423], ["O", 0.094, 0.2425, 0.7667], ["O", 0.5865, 0.5095, 0.3738], ["O", 0.9835, 0.5428, 0.5259], ["O", 0.3122, 0.287, 0.7078], ["O", 0.489, 0.8166, 0.7816], ["O", 0.1778, 0.0049, 0.3791], ["Ta", 0.9818, 0.3175, 0.6407], ["Ta", 0.3374, 0.8103, 0.357], ["O", 0.1976, 0.3886, 0.3725], ["Ta", 0.9498, 0.5454, 0.7925], ["O", 0.668, 0.844, 0.4014], ["O", 0.4338, 0.8618, 0.4239], ["O", 0.9451, 0.9024, 0.4309], ["Hf", 0.4643, 0.7515, 0.5622], ["Hf", 0.7198, 0.4554, 0.3822], ["O", 0.3187, 0.1846, 0.7962], ["O", 0.3993, 0.0478, 0.5374], ["O", 0.2551, 0.01, 0.8695], ["Ta", 0.4031, 0.4901, 0.3733], ["O", 0.3053, 0.0955, 0.6181], ["O", 0.5678, 0.6861, 0.6015], ["Ta", 0.4415, 0.1339, 0.8334], ["O", 0.5808, 0.4246, 0.7655], ["O", 0.0661, 0.143, 0.5523], ["O", 0.5015, 0.0647, 0.8847], ["O", 0.0303, 0.1852, 0.6544], ["O", 0.3041, 0.7722, 0.5136], ["Hf", 0.9748, 0.5345, 0.4546], ["O", 0.7162, 0.4088, 0.6924], ["O", 0.1672, 0.9996, 0.7094], ["O", 0.8262, 0.0437, 0.4635], ["O", 0.9473, 0.3634, 0.4185], ["Ta", 0.6784, 0.7257, 0.6558], ["Ta", 0.1798, 0.4068, 0.7992], ["O", 0.5467, 0.3073, 0.5292], ["Hf", 0.8345, 0.9189, 0.3606], ["Ta", 0.4964, 0.3659, 0.6968], ["O", 0.319, 0.8768, 0.6729], ["O", 0.4429, 0.5819, 0.3151], ["H", 0.4939, 0.8834, 0.202], ["H", 0.663, 0.6418, 0.2058], ["H", 0.6146, 0.007, 0.2496], ["H", 0.4906, 0.2949, 0.2992], ["H", 0.6423, 0.6782, 0.8891], ["H", 0.8559, 0.7603, 0.8918], ["H", 0.4457, 0.0075, 0.9112], ["H", 0.2974, 0.3395, 0.8689]]}, "definitions": "The barrier for holes is the channel's valence edge less the insulator's, and that for electrons is the insulator's conduction edge less the channel's. By our own rule, the glass's valence edge passes over one filled level for every 20 anions, which in oxides usually puts it 0.2 to 0.7 eV under the highest, and with nitrogen can put it further. Its conduction edge passes over up to as many empty levels that are spread over fewer than ten atoms.", "run_times": ["r²SCAN and HSE06 on the channel in our DFT code, 2 runs (3 to 12 atoms): 24 to 45 s each on 16 vCPUs (AMD EPYC, Intel Xeon).", "melt, quench and vibrations of the glass with PET-MAD, 6 runs (102 atoms): 1,448 to 2,273 s each on 4 vCPUs (AMD EPYC).", "r²SCAN relaxation of the glass in our DFT code, 6 runs (102 atoms): 154 to 651 s each on 16 vCPUs (AMD EPYC, Intel Xeon).", "levels of the glass in our DFT code, once with HSE06 and twice with dielectric-dependent PBE0, 6 runs (102 atoms): 283 to 591 s each on 16 vCPUs (AMD EPYC, Intel Xeon).", "melt and quench of the film with PET-MAD, 16 runs (131 atoms): 1,069 to 2,166 s each on 4 vCPUs (AMD EPYC, Intel Xeon).", "relaxation of the sheet on the film with PET-MAD and D3, 16 runs (167 atoms): 312 to 773 s each on 4 vCPUs (AMD EPYC, Intel Xeon).", "r²SCAN+rVV10 relaxation of the stack in our DFT code, 16 runs (167 atoms): 87 to 355 s each on 16 vCPUs (AMD EPYC, Intel Xeon)."]}